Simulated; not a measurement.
{"formula": "TaSn2", "space_group": "I4/mcm", "property": "electric field gradients and quadrupole couplings", "method": {"name": "r²SCAN", "program": "dft", "known_error": "In our tests on 74 crystals, 83 quadrupole couplings of various elements lay typically 10% from the measured ones, and within 25% four times in five, though small ones can be far off."}, "notes": ["The gradients are for atoms at rest. Vzz is the tensor's principal value of largest size. A coupling is the size of eQVzz/h, for the isotope's tabulated quadrupole moment Q (Stone, IAEA, INDC(NDS)-0833, 2021).", "Spin–orbit coupling is left out, which can move the gradients at and beside Ta and Sn. In our tests it moved some heavy elements' by next to nothing, and Bi's in Bi₂Se₃ by over half.", "The remaining notes are on the crystal's structure and ground state.", "r²SCAN puts grey tin, the reference for Sn, about 0.1 eV per atom too far below white tin, the metal (against the real difference in Mehl et al., arXiv:2010.07168). So a metal's formation energy can be about 0.1 eV too high for each Sn atom, as our fit to measured intermetallics also finds, with a wide scatter. That changes its energy above the hull only where elemental Sn is a competing phase."], "caution": "Some of these results are doubtful; see the notes after them.", "values": {"sites": {"Ta": {"Vzz_1e21_V_per_m2": -26.7, "asymmetry": 0.0, "Vzz_axis": "along c (towards a neighbouring Ta)", "isotope": "181Ta", "quadrupole_coupling_size_MHz": 2050, "highest_NQR_line_MHz": 439}, "Sn": {"Vzz_1e21_V_per_m2": -24.4, "asymmetry": 0.28}}}, "structure": {"cell": {"a": 6.942, "c": 5.551}, "sites": [["Ta", "4a", 0, 0, 0.25], ["Sn", "8h", 0.159, 0.659, 0]], "relaxed_in": "r²SCAN", "starting_structure": "a calculated one from the Alexandria database"}, "ground_state": {"method": "r²SCAN", "program": "dft", "energy_above_hull_meV_per_atom": 81, "magnetic_order": "none"}, "notes_on_the_results": {"notes": ["By Löwdin's projections, Ta's d orbitals hold 4.20 electrons, and dxy + dx²−y² − (dxz + dyz)/2 − dz² is −0.20, with z along the axis of Vzz. These counts move charge from anions to cations, so they compare only between sites with like neighbours, and to about 0.03 electron. A positive imbalance makes Vzz more positive, but uneven p orbitals, which aren't counted, often outweigh it.", "At Sn, a coarser mesh of k-points may change the gradient by up to a quarter, or by 0.04 × 10²¹ V/m² where it is small.", "The remaining notes are on the crystal's structure and ground state.", "Another structure of this formula, a measured one (COD 1527604) in space group Fddd, lies 34 meV per atom below the crystal."]}, "run_times": {"this_property": ["r²SCAN single point with electric field gradients (6 atoms, 2,916 k-points): 7 s on 16 vCPUs (AMD EPYC).", "r²SCAN single point with electric field gradients (6 atoms, 1,372 k-points): 13 s on 4 vCPUs (AMD EPYC).", "r²SCAN single point (6 atoms, 9×9×9 k-mesh): 15 s on 4 vCPUs (AMD EPYC).", "Together these used 3.7 vCPU-minutes."]}}